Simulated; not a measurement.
{"formula": "Na3In2CrO6", "space_group": "C2/m", "property": "effective masses", "method": {"name": "r²SCAN+U without spin–orbit coupling or phonons, as the bare bands' conductivity masses, averaged over each edge's carriers at 300 K", "program": "The DFT code and BoltzTraP2 26.3.1"}, "notes": ["A carrier's mass is the harmonic mean over directions.", "The distance to the next band is the least at one k-point, among the states within 0.1 eV of the edge.", "The masses are averaged over magnetic domains.", "Spin–orbit coupling on its heavy atoms can change the masses markedly.", "The moments are held in their order, which a real crystal may have lost at 300 K. Another order, even of nearly the same energy, can halve or double a heavy mass.", "Values are capped at 50 mₑ. A heavier mass is only rough, and the interpolation's noise can make it far too light.", "These masses can depend strongly on the U, and with the same U two codes differed by a quarter in one of our tests. Real carriers in such a crystal may hop as small polarons, which are left out.", "The remaining notes are on the crystal's structure and ground state.", "In our tests on oxides, the gap in r²SCAN with a U missed measured ones by 0.5 eV on average, and was about as often too wide as too narrow.", "r²SCAN+U can choose the wrong magnetic order, or give one to a crystal that really has none."], "caution": "Some of these results are doubtful; see the notes after them.", "structure": {"cell": {"a": 5.478, "b": 9.486, "c": 5.693, "beta": 108.73}, "sites": [["Na", "2a", 0, 0, 0], ["Na", "4g", 0, 0.3363, 0], ["In", "4h", 0, 0.1668, 0.5], ["Cr", "2d", 0, 0.5, 0.5], ["O", "4i", 0.2554, 0, 0.7062], ["O", "8j", 0.2262, 0.3432, 0.7089]], "relaxed_in": "r²SCAN+U (U = 1 eV on Cr)", "starting_structure": "a calculated one from the Alexandria database"}, "values": {"electron_mass_mₑ": 0.38, "electron_masses_by_direction_mₑ": {"along b": 0.35, "along a": 0.35, "normal to the ab plane": 0.47}, "electron_density_of_states_mass_mₑ": 0.38, "effective_density_of_conduction_states_at_300_K_per_cm3": 5.9e+18, "distance_to_the_next_conduction_band_of_its_spin_eV": 1.07, "hole_mass_mₑ": 6.1, "hole_masses_by_direction_mₑ": {"along b": 2.9, "at 4° from a": 7.6, "at 4° from the normal to the ab plane": "over 50"}, "hole_density_of_states_mass_mₑ": 9.6, "effective_density_of_valence_states_at_300_K_per_cm3": 7.5e+20, "distance_to_the_next_valence_band_of_its_spin_eV": 0.08}, "ground_state": {"method": "r²SCAN+U", "program": "dft", "energy_above_hull_meV_per_atom": 27, "magnetic_order": "antiferromagnetic"}, "notes_on_the_results": {"notes": ["Holes: 2.89 mₑ along b, 7.62 at 4° from a and 60 at 4° from the normal to the ab plane, with a harmonic mean of 6.07. Their density-of-states mass, with all bands and valleys, is 9.62 mₑ. At the edge's own wavevector, the next band of its spin lies 0.28 eV lower. Among the states within 0.1 eV of the edge, that vertical distance falls to about 0.08 eV.", "The magnetic cell is twice as large as the crystal's primitive cell. That folds the bands, so the next band can be the same one, brought from another wavevector."], "on_the_method": {"known_error": "We have no test on magnets or on bands as narrow as its holes', whose masses depend strongly on the functional and the U, and whose real carriers often hop as small polarons."}}, "run_times": {"this_property": ["r²SCAN+U single point with band energies, 5 runs (24 atoms, 144 k-points, spin-polarised): from 60 s (bands at 320 k-points) to 2.0 min (bands at 265 k-points) on 16 vCPUs, summing to 7.6 min.", "BoltzTraP2, band interpolation and Boltzmann transport (24 atoms, 8 bands, 635 irreducible k-points): 11 s on 4 vCPUs (AMD EPYC).", "Together these used 2.0 vCPU-hours."]}}